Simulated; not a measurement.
{"formula": "Zr4CuO2", "space_group": "Cmcm", "property": "surface energy and work function", "of": {"face": "(0 0 1)", "termination": "half a plane of Zr, with O at 0.72 Å beneath it as cut"}, "method": {"name": "r²SCAN on a slab", "program": "dft", "known_error": "In our r²SCAN tests, work functions were 0.2 eV too low on average and up to 0.7 (37 faces of 16 crystals), and five elements' mean surface energies within 21% of measurement; compounds' are untested."}, "notes": ["The surface stress is rough: in our test on one face of a metal, it went from 0.8 to 1.9 N/m with the mesh and the thickness.", "The cut leaves half of one plane on each side, and a face that ends in a whole plane can have very different values.", "The cut breaks 37.5 Zr–Zr (2.99 to 3.39 Å), 21.4 Zr–O (2.30 Å) and 5.4 Zr–Cu (3.12 Å) bonds per nm², for the two new faces together.", "The slab is bare and stoichiometric. A learned potential (PET-OMat) chose its cut and starting positions, from which r²SCAN relaxed it. A reconstruction may have been missed, and no other thickness was tried.", "The remaining notes are on the crystal's structure and ground state.", "r²SCAN binds monovalent Cu in oxides too weakly against divalent Cu and the metal, by about 0.1 eV for each Cu atom in our test against measurement. So it makes Cu₂O unstable against CuO and Cu, though the real one is stable."], "values": {"surface_energy_J_per_m2": 1.63, "work_function_eV": 3.21, "tensile_surface_stress_averaged_over_directions_N_per_m": 1.4, "outer_atoms_move_out_from_slab_middle_A": {"Zr": -0.31}}, "structure": {"cell": {"a": 3.395, "b": 11.008, "c": 11.356}, "sites": [["Zr", "4a", 0, 0, 0], ["Zr", "4c", 0, 0.4328, 0.25], ["Zr", "8f", 0, 0.2627, 0.6076], ["Cu", "4c", 0, 0.1177, 0.25], ["O", "8f", 0, 0.3752, 0.0635]], "relaxed_in": "r²SCAN", "starting_structure": "a calculated one from the Alexandria database", "slab": {"atoms": 28, "thickness_A": 11.4, "surface_cell": {"a": 3.39, "b": 11.01, "gamma": 90.0}}}, "ground_state": {"method": "r²SCAN", "program": "dft", "energy_above_hull_meV_per_atom": 52, "magnetic_order": "none"}, "notes_on_the_results": {"notes": ["Another cut of this face gives 1.6 J/m², as the mean of its two sides."]}, "run_times": {"this_property": ["The learned potential PET-OMat, first guess at the structure, which DFT may not use (14 atoms): 11 s on 4 vCPUs (AMD EPYC).", "The learned potential PET-OMat, screening and relaxations of candidate slabs, 3 runs (at most 112 atoms): from 44 s (1 face) to 6.4 min (14 faces) on 16 vCPUs (AMD EPYC), summing to 7.9 min.", "r²SCAN relaxation in a fixed cell (70 atoms, 20 k-points, cell with vacuum, 7 steps): 2.4 min on 16 vCPUs (AMD EPYC).", "r²SCAN relaxation in a fixed cell (14 atoms, 121 k-points, cell with vacuum, 6 steps): 4 s on one H100 GPU.", "r²SCAN single point (70 atoms, 40 k-points, cell with vacuum): 5 s on one H100 GPU.", "r²SCAN single point, 2 runs (14 atoms): 70 s (1,080 k-points) and 2.4 min (256 k-points, cell with vacuum) on 4 vCPUs (Intel Xeon).", "r²SCAN single point (14 atoms, 1,536 k-points): 22 s on 16 vCPUs (AMD EPYC).", "r²SCAN relaxation in a fixed cell, 2 runs (cell with vacuum): 62 s (28 atoms, 44 k-points, 7 steps) and 3.0 min (98 atoms, 16 k-points, 6 steps) on 16 vCPUs (AMD EPYC).", "r²SCAN single point, 4 runs: from 34 s (28 atoms, 80 k-points, cell with vacuum) to 90 s (14 atoms, 975 k-points) on 16 vCPUs (AMD EPYC), summing to 4.4 min.", "Together these used 5.3 vCPU-hours and 9 s of an H100.", "These runs were for 4 cuts of its faces together."]}}